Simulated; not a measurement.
{"material": "amorphous SiO₂/largely crystalline HfO₂ with an oxide layer of 75% Sr and 25% Y", "family": "dipole layers between amorphous silica and largely crystalline hafnia", "design": {"dopant": "Y", "codopant": "Sr", "share": 75}, "added_cations_1e14_per_cm2": {"Sr": 5.44, "Y": 1.81}, "method": "Learned potentials made this structure. NEP89 quenched the two films, and PET-MAD relaxed them, and then, with every mass set to 25 u, melted the middle of the stack at 5000 K, held it at 3200 K for 4.5 ps, cooled it to 1400 K in 9 ps and then to 100 K, and relaxed it. r²SCAN at 500 eV (PAW, Γ point, dipole correction) then relaxed it for up to 12 steps, towards 0.12 eV/Å. Atoms tagged 0 stayed where the potentials put them, and those tagged 2 moved as one body. The undoped stacks' and crystalline oxides' values were calculated beforehand in the DFT code, with the same PAW files. A threshold shift is the vacuum step of a blank, which is the same stack with a layer of HfO₂, less this stack's.", "check_against_measurements": "This method missed its check: for six elements, differences between mean shifts were 0.32 V off, where 0.25 was allowed and predicting no change gives 0.44. That supports a large change's direction, and not its size. The other quantities are unchecked. Measured with Sr alone, in other stacks: the most negative of five caps of unknown dose (Kirsch et al., Applied Physics Letters, 2008), whose shifts were 0.25 to 0.6 V in size (Sivasubramani et al., VLSI Symposium 2007). Measured with Y alone, in other stacks: −0.14 V for 0.1 nm of its oxide, and −0.22 V for 0.7 nm (Zheng et al., IEEE Transactions on Electron Devices, 2022).", "limits": "There is no silicon channel, gate metal or fixed charge, and the layer was put at the interface by hand. The potentials have no explicit long-range electrostatics. PET-MAD's energies favour large dipoles more than r²SCAN's do, so it probably exaggerates differences between layers. The slab's free faces can set its gap. The melt's height is fixed by an assumed volume for each oxide, which the added thickness mostly repeats.", "note": "This is one small glass. Its step scatters from glass to glass by 0.6 to 1.2 V, depending on the layer, so only the mean of many is a prediction. A state's shares are as the DFT code divides it among the atoms, and another division would give other shares.", "zero_of_the_shifts": "The blank only adds HfO₂ to HfO₂, which should shift nothing, yet its vacuum step lies 0.26 ± 0.05 V from that of the stack with no layer, for an unknown cause. So the zero of these shifts is unsure by about that much, and those from the blank were mostly more negative than the measured ones.", "threshold_shift_of_all_cells_V": {"mean": -1.021, "standard_error": 0.069, "cells": 126, "mean_from_the_stack_with_no_layer": -0.76}, "r2SCAN": {"vacuum_step_hafnia_less_silica_eV": -0.49, "slab_gap_eV": 4.469, "highest_filled_state_shares": {"O": 0.95, "Si": 0.0, "Hf": 0.04, "Y": 0.0, "Sr": 0.0}, "lowest_empty_state_shares": {"O": 0.61, "Si": 0.08, "Hf": 0.05, "Y": 0.14, "Sr": 0.12}, "threshold_shift_V": -0.426, "largest_force_left_eV_per_angstrom": 0.114, "dopants": {"Sr": {"effective_coordination_number": 4.9, "oxygen_bond_angstrom": 2.491, "share_of_its_oxygens_on_Si": 0.58, "share_of_its_oxygens_on_Hf": 0.46}, "Y": {"effective_coordination_number": 4.06, "oxygen_bond_angstrom": 2.181, "share_of_its_oxygens_on_Si": 0.43, "share_of_its_oxygens_on_Hf": 0.57}}, "Si_O_Si_bridges": 42, "oxygens_on_one_Si": 12, "O_O_bonds": 0}, "structure_from_the_learned_potentials": {"cell_angstrom": [10.5, 10.5, 30.0], "elements": "O O O O O O O O O O Si O O Si O Si O Si Si Si O O Si O Si Si O O O O O O O O O Si Si Si Si O O O O Si Si Si Si O O O O O O Si O Si Si Si O Si Si O O O Si O O O O O O O O O Hf O O Hf O O O O Hf Hf O Hf Hf O O O O O O O Hf Hf Hf O O O Hf O O O O Hf O O O O O Hf Hf O O O O Hf O O O Hf Hf O O Hf Hf O O O Hf O Hf O O Hf Hf O Hf O Hf O O O Y O O Sr Sr O Sr O O O O Sr Y Sr O Sr O", "tags": "11111101011001100110110011000111111010000000110010101101010001010100000021221212222211112112111112211221111222121222221121212211222221111121221111111111111111111", "positions_angstrom": [[0.599, 4.138, 13.123], [4.246, 6.039, 10.935], [9.438, 10.181, 11.125], [1.413, 0.395, 10.226], [1.22, 5.465, 10.807], [8.707, 3.094, 13.3], [4.453, 9.65, 7.137], [9.039, 0.419, 13.749], [8.537, 1.467, 6.688], [9.662, 6.86, 11.39], [4.205, 6.002, 12.584], [7.376, 3.233, 5.376], [0.946, 4.693, 7.377], [0.38, 2.632, 16.76], [5.851, 0.171, 11.011], [6.876, 3.673, 9.299], [5.668, 2.308, 6.9], [4.013, 8.688, 14.115], [1.647, 1.985, 10.658], [7.638, 4.477, 6.416], [6.999, 4.53, 10.602], [6.969, 2.09, 9.778], [7.037, 1.801, 6.161], [3.736, 7.984, 9.196], [9.909, 3.322, 12.312], [10.439, 10.308, 9.878], [4.227, 7.091, 6.789], [0.634, 2.072, 6.969], [2.06, 8.692, 7.271], [10.159, 8.763, 13.143], [5.499, 5.339, 13.171], [3.027, 4.89, 12.837], [5.101, 9.515, 13.177], [0.278, 2.107, 11.656], [1.112, 6.61, 13.205], [10.15, 5.696, 7.401], [10.094, 7.163, 12.999], [1.544, 3.213, 7.707], [5.978, 0.838, 9.548], [6.539, 0.26, 5.784], [0.088, 8.867, 9.103], [5.784, 6.479, 8.766], [7.687, 3.846, 7.914], [4.573, 2.698, 8.026], [6.044, 9.34, 11.912], [4.876, 7.121, 9.943], [0.469, 8.68, 7.521], [9.09, 5.178, 6.276], [5.816, 8.033, 10.948], [5.279, 3.87, 8.941], [4.776, 8.001, 15.366], [10.352, 9.984, 6.745], [2.934, 2.242, 11.522], [9.007, 9.806, 12.628], [9.738, 0.863, 8.876], [1.53, 5.235, 12.403], [5.798, 6.813, 7.159], [10.12, 5.602, 10.414], [4.536, 1.378, 8.982], [9.944, 0.983, 7.275], [3.575, 8.362, 7.607], [7.555, 9.067, 12.459], [6.461, 5.6, 6.33], [9.911, 1.306, 16.632], [6.073, 9.755, 7.0], [0.651, 2.654, 18.414], [9.519, 5.755, 8.894], [6.605, 8.215, 6.848], [3.15, 3.108, 7.366], [6.627, 10.364, 8.416], [1.504, 2.949, 9.294], [10.481, 7.232, 7.004], [4.634, 1.351, 22.807], [5.452, 4.954, 16.011], [1.132, 8.072, 24.197], [1.129, 9.326, 22.614], [9.927, 6.654, 17.163], [6.38, 5.487, 23.096], [2.883, 5.333, 20.948], [1.134, 6.6, 22.809], [6.38, 4.113, 24.567], [8.128, 9.328, 22.614], [9.881, 5.489, 23.097], [4.633, 2.82, 24.198], [3.21, 8.342, 19.841], [1.094, 3.766, 20.458], [9.775, 1.162, 19.056], [9.875, 5.124, 20.925], [8.131, 6.603, 22.807], [4.918, 0.142, 18.791], [1.151, 5.124, 18.922], [1.134, 4.075, 22.617], [6.308, 2.793, 20.474], [6.41, 0.161, 21.01], [4.826, 6.612, 16.753], [1.297, 9.369, 20.446], [4.652, 9.626, 20.459], [2.883, 1.673, 24.624], [2.881, 4.114, 24.575], [2.874, 0.082, 20.988], [8.186, 3.771, 20.475], [9.876, 1.674, 24.624], [2.883, 6.924, 24.625], [8.137, 5.154, 18.917], [6.436, 5.231, 20.975], [6.422, 1.556, 18.771], [5.991, 2.353, 14.285], [6.381, 9.364, 24.572], [8.132, 1.356, 22.798], [4.631, 6.603, 22.805], [6.123, 8.214, 20.389], [9.879, 0.238, 23.097], [4.618, 3.947, 20.283], [6.38, 6.922, 24.624], [9.881, 6.924, 24.623], [4.637, 9.327, 22.612], [4.628, 4.075, 22.616], [2.881, 0.238, 23.097], [0.854, 7.534, 19.824], [8.038, 0.018, 18.877], [1.13, 1.351, 22.814], [6.675, 6.558, 19.444], [4.633, 8.072, 24.196], [9.846, 10.261, 20.874], [2.882, 9.365, 24.566], [8.131, 2.822, 24.193], [7.946, 9.374, 20.506], [4.694, 5.756, 19.028], [8.131, 4.08, 22.611], [6.386, 1.671, 24.621], [8.13, 8.072, 24.198], [9.88, 4.116, 24.568], [6.384, 0.235, 23.096], [2.878, 2.87, 20.331], [8.258, 2.541, 18.863], [2.666, 6.496, 19.279], [9.911, 6.314, 19.048], [9.478, 4.275, 11.055], [1.131, 2.824, 24.201], [2.876, 6.57, 17.255], [2.882, 5.486, 23.101], [9.876, 9.365, 24.569], [8.511, 7.603, 19.799], [6.572, 7.077, 17.525], [4.943, 2.919, 16.032], [6.648, 1.855, 16.801], [0.934, 10.431, 18.854], [1.173, 0.698, 14.21], [2.826, 1.365, 18.426], [3.678, 7.416, 13.116], [7.402, 6.111, 12.164], [9.072, 6.448, 13.975], [4.797, 2.939, 18.412], [10.028, 3.859, 16.14], [2.782, 9.603, 14.482], [5.207, 2.984, 12.092], [8.034, 1.873, 15.019], [8.1, 5.525, 16.159], [1.882, 2.419, 16.093], [1.068, 5.725, 15.796], [9.977, 2.51, 20.68]]}, "structure_after_r2SCAN": {"cell_angstrom": [10.5, 10.5, 30.0], "elements": "O O O O O O O O O O Si O O Si O Si O Si Si Si O O Si O Si Si O O O O O O O O O Si Si Si Si O O O O Si Si Si Si O O O O O O Si O Si Si Si O Si Si O O O Si O O O O O O O O O Hf O O Hf O O O O Hf Hf O Hf Hf O O O O O O O Hf Hf Hf O O O Hf O O O O Hf O O O O O Hf Hf O O O O Hf O O O Hf Hf O O Hf Hf O O O Hf O Hf O O Hf Hf O Hf O Hf O O O Y O O Sr Sr O Sr O O O O Sr Y Sr O Sr O", "tags": "11111101011001100110110011000111111010000000110010101101010001010100000021221212222211112112111112211221111222121222221121212211222221111121221111111111111111111", "positions_angstrom": [[0.608, 4.127, 13.07], [4.239, 5.989, 10.889], [9.412, 10.166, 11.096], [1.41, 0.393, 10.224], [1.227, 5.472, 10.778], [8.696, 3.125, 13.275], [4.453, 9.65, 7.137], [8.973, 0.419, 13.699], [8.537, 1.467, 6.688], [9.663, 6.883, 11.337], [4.176, 6.069, 12.54], [7.376, 3.233, 5.376], [0.946, 4.693, 7.377], [0.394, 2.789, 16.623], [5.868, 0.161, 10.993], [6.876, 3.673, 9.299], [5.668, 2.308, 6.9], [3.942, 8.729, 14.002], [1.622, 1.984, 10.657], [7.638, 4.477, 6.416], [7.001, 4.531, 10.597], [6.968, 2.091, 9.762], [7.037, 1.801, 6.161], [3.736, 7.984, 9.196], [9.898, 3.328, 12.283], [10.438, 10.307, 9.875], [4.227, 7.091, 6.789], [0.634, 2.072, 6.969], [2.06, 8.692, 7.271], [10.143, 8.776, 13.121], [5.482, 5.468, 13.161], [3.023, 4.939, 12.843], [5.084, 9.558, 13.141], [0.238, 2.096, 11.622], [1.089, 6.621, 13.156], [10.15, 5.696, 7.401], [10.081, 7.183, 12.94], [1.544, 3.213, 7.707], [5.978, 0.838, 9.548], [6.539, 0.26, 5.784], [0.088, 8.867, 9.103], [5.784, 6.479, 8.766], [7.687, 3.846, 7.914], [4.573, 2.698, 8.026], [6.028, 9.334, 11.893], [4.861, 7.106, 9.934], [0.469, 8.68, 7.521], [9.09, 5.178, 6.276], [5.785, 8.023, 10.938], [5.279, 3.87, 8.941], [4.693, 7.99, 15.215], [10.352, 9.984, 6.745], [2.903, 2.281, 11.512], [8.977, 9.796, 12.595], [9.738, 0.863, 8.876], [1.528, 5.241, 12.376], [5.798, 6.813, 7.159], [10.129, 5.606, 10.4], [4.536, 1.378, 8.982], [9.944, 0.983, 7.275], [3.575, 8.362, 7.607], [7.539, 9.03, 12.426], [6.461, 5.6, 6.33], [9.889, 1.486, 16.481], [6.073, 9.755, 7.0], [0.643, 2.81, 18.276], [9.519, 5.755, 8.894], [6.605, 8.215, 6.848], [3.15, 3.108, 7.366], [6.627, 10.364, 8.416], [1.504, 2.949, 9.294], [10.481, 7.232, 7.004], [4.595, 1.536, 22.586], [5.433, 4.964, 15.924], [1.093, 8.258, 23.975], [1.09, 9.512, 22.392], [9.847, 6.866, 16.992], [6.342, 5.673, 22.875], [2.858, 5.52, 20.734], [1.095, 6.786, 22.587], [6.341, 4.298, 24.345], [8.089, 9.514, 22.392], [9.842, 5.675, 22.875], [4.594, 3.006, 23.977], [3.155, 8.533, 19.6], [1.043, 3.94, 20.248], [9.729, 1.316, 18.865], [9.838, 5.301, 20.715], [8.092, 6.789, 22.585], [4.867, 0.283, 18.576], [1.102, 5.301, 18.708], [1.096, 4.26, 22.395], [6.269, 2.975, 20.309], [6.367, 0.354, 20.766], [4.801, 6.632, 16.626], [1.258, 9.542, 20.23], [4.605, 9.777, 20.245], [2.844, 1.858, 24.403], [2.842, 4.299, 24.353], [2.835, 0.262, 20.76], [8.145, 3.938, 20.271], [9.838, 1.86, 24.402], [2.844, 7.11, 24.403], [8.109, 5.314, 18.71], [6.397, 5.416, 20.763], [6.373, 1.693, 18.652], [5.907, 2.378, 14.139], [6.342, 9.55, 24.35], [8.093, 1.541, 22.576], [4.593, 6.788, 22.584], [6.085, 8.394, 20.165], [9.84, 0.424, 22.876], [4.579, 4.129, 20.093], [6.341, 7.107, 24.402], [9.842, 7.109, 24.401], [4.598, 9.513, 22.39], [4.59, 4.261, 22.394], [2.842, 0.424, 22.875], [0.818, 7.705, 19.634], [8.005, 0.164, 18.662], [1.092, 1.536, 22.592], [6.655, 6.732, 19.239], [4.594, 8.258, 23.975], [9.805, 10.444, 20.654], [2.843, 9.551, 24.344], [8.092, 3.008, 23.971], [7.904, 9.54, 20.293], [4.666, 5.924, 18.818], [8.092, 4.266, 22.389], [6.347, 1.857, 24.4], [8.092, 8.258, 23.976], [9.841, 4.301, 24.346], [6.345, 0.421, 22.874], [2.835, 3.06, 20.174], [8.204, 2.694, 18.673], [2.613, 6.675, 19.084], [9.873, 6.496, 18.866], [9.48, 4.281, 11.026], [1.092, 3.009, 23.979], [2.84, 6.71, 17.08], [2.843, 5.671, 22.88], [9.837, 9.551, 24.347], [8.467, 7.767, 19.619], [6.545, 7.21, 17.319], [4.854, 2.951, 15.879], [6.573, 1.937, 16.664], [0.886, 10.58, 18.632], [1.044, 0.696, 14.298], [2.794, 1.517, 18.312], [3.605, 7.51, 12.933], [7.382, 6.166, 12.115], [9.046, 6.464, 13.892], [4.75, 3.08, 18.261], [10.108, 4.056, 16.04], [2.714, 9.642, 14.365], [5.139, 3.092, 11.999], [7.909, 1.872, 14.903], [8.074, 5.578, 16.055], [1.894, 2.478, 15.982], [1.033, 5.94, 15.711], [9.923, 2.685, 20.491]]}, "run_times": ["melt and quench of 2 cells with the learned potential PET-MAD, 64 runs (161 atoms): 2,506 to 7,075 s each on 4 vCPUs (AMD EPYC, Intel Xeon).", "r²SCAN relaxation, 128 runs (161 atoms): 135 to 1,122 s each on 16 vCPUs (AMD EPYC, Intel Xeon).", "HSE06 single point, 4 runs (161 atoms): 545 to 1,214 s each on 16 vCPUs (AMD EPYC, Intel Xeon)."]}